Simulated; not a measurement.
{"formula": "CsFe3(SeO3)2F6", "space_group": "P-3m1", "property": "infrared spectrum", "method": {"name": "r²SCAN+U (U = 2.5 eV on Fe), from the harmonic vibrations at Γ and the Born charges, with those charges from Berry phases, and with the electronic permittivity in HSE06", "program": "dft", "known_error": "In our tests of r²SCAN on 200 measured infrared and Raman lines of 41 crystals, half of the frequencies were within 1.6% and nine in ten within 7%, soft ones worst, but no intensity was compared with a measurement; none of those tests was on a magnet."}, "notes": ["In our tests HSE06's electronic permittivity was 5% below the measured one in MnO, and 7 to 25% below PBEsol+U's in four oxides.", "By symmetry, the optical modes are 6A1g + 8Eg, seen in Raman spectra alone; 7A2u + 9Eu, seen in infrared spectra alone; and 2A1u + 2A2g, seen in neither.", "Only a few kinds of bond are examined in naming a mode's motion, so it may also stretch others.", "The lines are at their harmonic, transverse frequencies. Stability away from Γ wasn't calculated. Intensities are areas, averaged over directions and for a mole of the formula as it's written. A relative one has the largest as 100, and is null where symmetry forbids the line. Brackets give the direction of the field that is absorbed. Only the main shares of the kinetic energy are given.", "The remaining notes are on the crystal's structure and ground state.", "In our tests on oxides, the gap in r²SCAN with a U missed measured ones by 0.5 eV on average, and was about as often too wide as too narrow.", "r²SCAN+U can choose the wrong magnetic order, or give one to a crystal that really has none."], "caution": "The crystal's structure or ground state is in some doubt; see the notes after the results.", "structure": {"cell": {"a": 5.48, "c": 10.598}, "sites": [["Cs", "1a", 0, 0, 0], ["Fe", "1b", 0, 0, 0.5], ["Fe", "2d", "1/3", "2/3", 0.2775], ["Se", "2d", "1/3", "2/3", 0.7436], ["O", "6i", 0.4917, 0.5083, 0.8202], ["F", "6i", 0.1667, 0.8333, 0.3947]], "relaxed_in": "r²SCAN+U (U = 2.5 eV on Fe)", "starting_structure": "a calculated one from the Open Quantum Materials Database"}, "values": {"infrared_active_lines": 16, "strongest_line_cm-1": 672, "its_intensity_km_per_mol": 4417, "total_intensity_km_per_mol": 10776, "highest_polar_longitudinal_frequency_cm-1": 840, "lines": [{"frequency_cm-1": 39, "symmetry": "A2g", "relative_intensity": null, "raman_active": false, "kinetic_energy": "F 67%, O 33%"}, {"frequency_cm-1": 55, "symmetry": "Eu (⊥ c)", "relative_intensity": 0, "raman_active": false, "kinetic_energy": "Cs 79%"}, {"frequency_cm-1": 67, "symmetry": "Eg", "relative_intensity": null, "raman_active": true, "kinetic_energy": "F 49%, Se 32%, O 15%"}, {"frequency_cm-1": 67, "symmetry": "A2u (∥ c)", "relative_intensity": 1, "raman_active": false, "kinetic_energy": "Cs 79%"}, {"frequency_cm-1": 84, "symmetry": "Eg", "relative_intensity": null, "raman_active": true, "kinetic_energy": "F 48%, Se 24%"}, {"frequency_cm-1": 94, "symmetry": "A1u", "relative_intensity": null, "raman_active": false, "kinetic_energy": "O 64%, F 36%", "motion": "turns SeO₃ groups"}, {"frequency_cm-1": 101, "symmetry": "Eu (⊥ c)", "relative_intensity": 2, "raman_active": false, "kinetic_energy": "F 55%, Se 26%"}, {"frequency_cm-1": 110, "symmetry": "A1g", "relative_intensity": null, "raman_active": true, "kinetic_energy": "Se 58%, O 25%", "motion": "shifts SeO₃ groups"}, {"frequency_cm-1": 157, "symmetry": "A2g", "relative_intensity": null, "raman_active": false, "kinetic_energy": "O 67%, F 33%", "motion": "turns SeO₃ groups"}, {"frequency_cm-1": 174, "symmetry": "A2u (∥ c)", "relative_intensity": 0, "raman_active": false, "kinetic_energy": "Se 47%, Fe 29%"}, {"frequency_cm-1": 176, "symmetry": "A1u", "relative_intensity": null, "raman_active": false, "kinetic_energy": "F 64%, O 36%"}, {"frequency_cm-1": 181, "symmetry": "Eu (⊥ c)", "relative_intensity": 1, "raman_active": false, "kinetic_energy": "F 75%"}, {"frequency_cm-1": 215, "symmetry": "Eg", "relative_intensity": null, "raman_active": true, "kinetic_energy": "O 33%, F 32%, Fe 20%"}, {"frequency_cm-1": 216, "symmetry": "A1g", "relative_intensity": null, "raman_active": true, "kinetic_energy": "Fe 53%, F 23%, Se 21%"}, {"frequency_cm-1": 232, "symmetry": "Eu (⊥ c)", "relative_intensity": 27, "raman_active": false, "kinetic_energy": "Fe 43%, F 38%"}, {"frequency_cm-1": 260, "symmetry": "A2u (∥ c)", "relative_intensity": 4, "raman_active": false, "kinetic_energy": "F 68%, Fe 31%"}, {"frequency_cm-1": 264, "symmetry": "Eg", "relative_intensity": null, "raman_active": true, "kinetic_energy": "F 62%, Fe 28%"}, {"frequency_cm-1": 268, "symmetry": "Eu (⊥ c)", "relative_intensity": 11, "raman_active": false, "kinetic_energy": "O 43%, Fe 41%"}, {"frequency_cm-1": 286, "symmetry": "A1g", "relative_intensity": null, "raman_active": true, "kinetic_energy": "F 75%, Fe 22%"}, {"frequency_cm-1": 302, "symmetry": "A2u (∥ c)", "relative_intensity": 0, "raman_active": false, "kinetic_energy": "Fe 84%"}, {"frequency_cm-1": 307, "symmetry": "Eg", "relative_intensity": null, "raman_active": true, "kinetic_energy": "O 69%, Fe 19%"}, {"frequency_cm-1": 315, "symmetry": "Eu (⊥ c)", "relative_intensity": 24, "raman_active": false, "kinetic_energy": "O 49%, Fe 38%"}, {"frequency_cm-1": 396, "symmetry": "Eg", "relative_intensity": null, "raman_active": true, "kinetic_energy": "F 83%", "motion": "stretches Fe–F"}, {"frequency_cm-1": 435, "symmetry": "Eu (⊥ c)", "relative_intensity": 0, "raman_active": false, "kinetic_energy": "O 46%, F 25%, Fe 23%", "motion": "stretches Fe–F and Fe–O"}, {"frequency_cm-1": 462, "symmetry": "Eg", "relative_intensity": null, "raman_active": true, "kinetic_energy": "O 67%, F 16%", "motion": "stretches Fe–O and Fe–F"}, {"frequency_cm-1": 478, "symmetry": "Eu (⊥ c)", "relative_intensity": 44, "raman_active": false, "kinetic_energy": "F 56%, O 29%", "motion": "stretches Fe–F"}, {"frequency_cm-1": 535, "symmetry": "A2u (∥ c)", "relative_intensity": 27, "raman_active": false, "kinetic_energy": "F 40%, O 35%, Fe 15%", "motion": "stretches Fe–F"}, {"frequency_cm-1": 592, "symmetry": "A1g", "relative_intensity": null, "raman_active": true, "kinetic_energy": "O 62%, F 24%", "motion": "bends SeO₃ groups"}, {"frequency_cm-1": 596, "symmetry": "A2u (∥ c)", "relative_intensity": 0, "raman_active": false, "kinetic_energy": "O 42%, F 40%", "motion": "stretches Fe–F"}, {"frequency_cm-1": 607, "symmetry": "A1g", "relative_intensity": null, "raman_active": true, "kinetic_energy": "F 72%, O 15%", "motion": "stretches Fe–F"}, {"frequency_cm-1": 672, "symmetry": "Eu (⊥ c)", "relative_intensity": 100, "raman_active": false, "kinetic_energy": "O 81%, Se 19%", "motion": "stretches Se–O antisymmetrically"}, {"frequency_cm-1": 674, "symmetry": "Eg", "relative_intensity": null, "raman_active": true, "kinetic_energy": "O 81%, Se 19%", "motion": "stretches Se–O antisymmetrically"}, {"frequency_cm-1": 839, "symmetry": "A2u (∥ c)", "relative_intensity": 0, "raman_active": false, "kinetic_energy": "O 92%", "motion": "stretches Se–O symmetrically"}, {"frequency_cm-1": 839, "symmetry": "A1g", "relative_intensity": null, "raman_active": true, "kinetic_energy": "O 92%", "motion": "stretches Se–O symmetrically"}]}, "ground_state": {"method": "r²SCAN+U", "program": "dft", "energy_above_hull_meV_per_atom": 0, "magnetic_order": "ferrimagnetic", "kind_of_order_is_decided_in_this_method": false}, "notes_on_the_results": {"notes": ["The Born charges, as means over directions and each element's atoms, are 1.37 for Cs, 3.84 for Fe, 2.99 for Se, −1.84 for O and −1.30 for F. A line's dipole needn't follow from the mean Born charges, since their principal values run from 2.67 to 4.48 for Fe, from 1.24 to 3.87 for Se, from −3.59 to −0.97 for O and from −2.39 to −0.64 for F.", "The remaining notes are on the crystal's structure and ground state.", "The magnetic order is undecided, since the lowest states are too close to rank with confidence."]}, "run_times": {"this_property": ["r²SCAN+U finite-difference Γ-point phonons with their ground state (18 atoms, 75 k-points, spin-polarised): 2.4 min on 16 vCPUs (AMD EPYC).", "r²SCAN+U single point with Berry-phase polarisation (18 atoms, 108 k-points, spin-polarised): 38 s on 4 vCPUs (Intel Xeon).", "r²SCAN+U single point with Berry-phase polarisation, 14 runs (18 atoms, 108 k-points, spin-polarised): 18 to 31 s each on 16 vCPUs (AMD EPYC), summing to 5.3 min.", "HSE06 single point (18 atoms, 36 k-points, spin-polarised): 46 s on 16 vCPUs (AMD EPYC).", "HSE06 DFPT permittivity and Born charges with their ground state (18 atoms, 36 k-points, further k-points of its own for the field's response, spin-polarised): 4.2 min on 32 vCPUs (AMD EPYC).", "Together these used 4.5 vCPU-hours."]}}